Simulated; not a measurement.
{"formula": "BaHgP2O7", "space_group": "P-1", "property": "electric field gradients and quadrupole couplings", "method": {"name": "r²SCAN", "program": "dft", "known_error": "These runs use's own PAW data, which differ from the ground state's."}, "notes": ["The gradients are for atoms at rest. Vzz is the tensor's principal value of largest size. A coupling is the size of eQVzz/h, for the isotope's tabulated quadrupole moment Q (Stone, IAEA, INDC(NDS)-0833, 2021). A site's number counts its element's sites in the structure's order.", "Spin–orbit coupling is left out, which can move the gradients at and beside Hg. In our tests it moved some heavy elements' by next to nothing, and Bi's in Bi₂Se₃ by over half.", "We haven't compared a gradient at Hg with measurement, so the known error doesn't cover it.", "The remaining notes are on the crystal's structure and ground state.", "The gap in r²SCAN is typically 20 to 30% too narrow, by our tests."], "structure": {"cell": {"a": 5.72, "b": 7.177, "c": 7.665, "alpha": 102.32, "beta": 91.25, "gamma": 91.9}, "sites": [["Ba", "2i", 0.2385, 0.2612, 0.4355], ["Hg", "2i", 0.2248, 0.1534, 0.9039], ["P", "2i", 0.2695, 0.7637, 0.2947], ["P", "2i", 0.2722, 0.6658, 0.8964], ["O", "2i", 0.0509, 0.8857, 0.3125], ["O", "2i", 0.08, 0.8053, 0.8767], ["O", "2i", 0.2357, 0.4719, 0.7772], ["O", "2i", 0.2603, 0.6288, 0.0976], ["O", "2i", 0.2702, 0.6352, 0.4268], ["O", "2i", 0.4869, 0.2396, 0.122], ["O", "2i", 0.4867, 0.8963, 0.3134]], "relaxed_in": "r²SCAN", "starting_structure": "a guess, made by putting other elements into another crystal's structure, and relaxing or resizing it with learned potentials"}, "values": {"sites": {"Ba": {"Vzz_1e21_V_per_m2": 8.02, "asymmetry": 0.46, "isotope": "137Ba", "quadrupole_coupling_size_MHz": 45.7, "highest_NQR_line_MHz": 23.7}, "Hg": {"Vzz_1e21_V_per_m2": 28.9, "asymmetry": 0.74, "Vzz_axis": "at 87° to its shortest bond (to O)", "isotope": "201Hg", "quadrupole_coupling_size_MHz": 270, "highest_NQR_line_MHz": 147}, "P1": {"Vzz_1e21_V_per_m2": 5.7, "asymmetry": 0.45}, "P2": {"Vzz_1e21_V_per_m2": 6.52, "asymmetry": 0.5}, "O1": {"Vzz_1e21_V_per_m2": 8.51, "asymmetry": 0.67, "isotope": "17O", "quadrupole_coupling_size_MHz": 5.26, "highest_NQR_line_MHz": 1.47}, "O2": {"Vzz_1e21_V_per_m2": 7.52, "asymmetry": 0.37, "isotope": "17O", "quadrupole_coupling_size_MHz": 4.65, "highest_NQR_line_MHz": 1.36}, "O3": {"Vzz_1e21_V_per_m2": 7.95, "asymmetry": 0.4, "isotope": "17O", "quadrupole_coupling_size_MHz": 4.92, "highest_NQR_line_MHz": 1.43}, "O4": {"Vzz_1e21_V_per_m2": 13.1, "asymmetry": 0.38, "isotope": "17O", "quadrupole_coupling_size_MHz": 8.13, "highest_NQR_line_MHz": 2.37}, "O5": {"Vzz_1e21_V_per_m2": 7.49, "asymmetry": 0.03, "isotope": "17O", "quadrupole_coupling_size_MHz": 4.64, "highest_NQR_line_MHz": 1.39}, "O6": {"Vzz_1e21_V_per_m2": 9.67, "asymmetry": 0.75, "isotope": "17O", "quadrupole_coupling_size_MHz": 5.99, "highest_NQR_line_MHz": 1.65}, "O7": {"Vzz_1e21_V_per_m2": 7.8, "asymmetry": 0.45, "isotope": "17O", "quadrupole_coupling_size_MHz": 4.83, "highest_NQR_line_MHz": 1.4}}}, "ground_state": {"method": "r²SCAN", "program": "dft", "energy_above_hull_meV_per_atom": 0, "magnetic_order": "none"}, "run_times": {"this_property": ["r²SCAN single point with electric field gradients (22 atoms, 128 k-points): 1.8 min on 4 vCPUs (Intel Xeon)."]}}